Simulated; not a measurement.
{"formula": "Bi3(TeO6)(BO3)", "space_group": "P6_3", "property": "surface energy and band edges", "of": {"face": "(1 0 -1 1)", "terminations": ["Bi, with O at 0.23 Å beneath it as cut", "O, with BiO at 0.28 Å beneath it as cut"]}, "method": {"name": "r²SCAN on a slab", "program": "dft"}, "notes": ["The cut breaks 10.6 Bi–O (2.29 to 2.50 Å) and 1.2 Te–O (1.93 Å) bonds per nm², for the two new faces together.", "The slab's two sides differ, so its energy and stress are their means, and any pair of numbers is in the order of the terminations.", "The slab is bare and stoichiometric. A learned potential (PET-OMat) chose its cut.", "The values leave out spin–orbit coupling.", "The remaining notes are on the crystal's structure and ground state.", "With spin–orbit coupling a gap in r²SCAN is usually too narrow, so it needn't be nearer the real one than the gap without."], "caution": "Some of these results are doubtful; see the notes after them.", "structure": {"cell": {"a": 8.798, "c": 5.87}, "sites": [["Bi", "6c", 0.0491, 0.3466, 0], ["B", "2a", 0, 0, 0.1851], ["Te", "2b", "1/3", "2/3", 0.5275], ["O", "6c", 0.079, 0.1799, 0.6798], ["O", "6c", 0.1249, 0.5842, 0.7161], ["O", "6c", 0.2141, 0.7538, 0.3395]], "relaxed_in": "r²SCAN", "starting_structure": "a measured one from the Crystallography Open Database", "slab": {"atoms": 140, "thickness_A": 23.3, "surface_cell": {"a": 8.8, "b": 10.58, "gamma": 65.4}}}, "values": {"mean_surface_energy_J_per_m2": null, "ionisation_energy_eV": null, "electron_affinity_eV": null}, "ground_state": {"method": "r²SCAN", "program": "dft", "energy_above_hull_meV_per_atom": 0, "magnetic_order": "none"}, "notes_on_the_results": {"notes": ["As cut, the slab has an electric field inside, from a polar cut or from charge that passes between its sides, and it wasn't relaxed. Another termination of this face needn't have one. Such a field tilts a slab's levels, and makes its energy depend on its thickness. So its figures are unreliable, and none is given as a value.", "The remaining notes are on the crystal's structure and ground state.", "Without spin–orbit coupling, a wide gap in r²SCAN of an oxide of Bi is typically within about 10% of the measured edge of absorption."], "on_the_method": {"known_error": "None applies, since it gives no value."}}, "run_times": {"this_property": ["The learned potential PET-OMat, first guess at the structure, which DFT may not use (28 atoms): 12 s on 4 vCPUs (AMD EPYC).", "The learned potential PET-OMat, screening and relaxations of candidate slabs, 6 runs: from 3.0 min (at most 128 atoms, 1 face) to 9.8 min (at most 128 atoms, 11 faces) on 16 vCPUs, summing to 28 min.", "r²SCAN single point, 21 runs: from 8 s (56 atoms, 6 k-points, cell with vacuum) to 21 min (140 atoms, 42 k-points, cell with vacuum) on 16 vCPUs, summing to 58 min.", "r²SCAN single point, 4 runs (28 atoms): from 13 s (45 k-points) to 27 s (48 k-points) on 4 vCPUs (AMD EPYC), summing to 79 s.", "r²SCAN relaxation in a fixed cell, 6 runs (6 k-points, cell with vacuum): from 22 s (56 atoms, 9 steps) to 1.9 min (140 atoms, 9 steps) on 16 vCPUs, summing to 5.4 min.", "r²SCAN single point with band energies, 3 runs (cell with vacuum): from 1.8 min (84 atoms, 12 k-points, bands at 22 k-points) to 7.2 min (140 atoms, 8 k-points, bands at 18 k-points) on 16 vCPUs, summing to 11 min.", "r²SCAN single point with band energies (28 atoms, 36 k-points, bands at 1 k-point): 24 s on 4 vCPUs (Intel Xeon).", "HSE06 single point with band energies (28 atoms, 36 k-points, bands at 4 k-points): 70 s on 16 vCPUs (AMD EPYC).", "HSE06 single point, 3 runs (cell with vacuum): from 80 s (56 atoms, 6 k-points) to 3.0 min (84 atoms, 3 k-points) on 16 vCPUs, summing to 6.2 min.", "Together these used 29 vCPU-hours.", "These runs were for 7 cuts of its faces together."]}}